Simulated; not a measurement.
{"formula": "Y2Rh5Zn2Sn", "space_group": "P4/mbm", "property": "Mössbauer parameters", "of": {"nucleus": "119Sn"}, "method": {"name": "r²SCAN", "program": "dft", "known_error": "In our tests its isomer shifts missed 27 measured ones by 0.12 mm/s on average, and its splittings were typically a quarter off, and too large for tin(II)."}, "notes": ["The parameters are for atoms at rest. Velocities are for the γ ray of 23.87 keV. The splitting has the sign of eQVzz, for the excited level's tabulated quadrupole moment Q of −132 mb (Stone, IAEA, INDC(NDS)-0833, 2021).", "The isomer shift is against CaSnO₃ or SnO₂, from the density at the nucleus by a straight line that is fitted to the measured shifts of 27 sites. How well it ranks similar crystals hasn't been tested.", "Spin–orbit coupling is left out, which can move the gradients at and beside Sn. In our tests it moved some heavy elements' by next to nothing, and Bi's in Bi₂Se₃ by over half."], "structure": {"cell": {"a": 9.634, "c": 3.621}, "sites": [["Y", "4g", 0.174, 0.674, 0], ["Rh", "2c", 0, 0.5, 0.5], ["Rh", "8j", 0.0682, 0.2059, 0.5], ["Zn", "4g", 0.3765, 0.8765, 0], ["Sn", "2a", 0, 0, 0]], "relaxed_in": "r²SCAN", "starting_structure": "a calculated one from the Alexandria database"}, "values": {"sites": {"Sn": {"isomer_shift_mm_per_s": 1.42, "quadrupole_splitting_mm_per_s": -0.12, "Vzz_1e21_V_per_m2": 1.42, "asymmetry": 0, "Vzz_axis": "along c"}}}, "ground_state": {"method": "r²SCAN", "program": "dft", "energy_above_hull_meV_per_atom": 0, "magnetic_order": "none"}, "notes_on_the_results": {"notes": ["By Löwdin's projections, Sn's valence shell holds 1.33 s and 2.80 p electrons, of which the p orbital along the axis of Vzz holds 0.88 electrons, and the two across it 0.96 each on average. These counts move charge from anions to cations, so they compare only between sites with like neighbours, and to about 0.03 electron. In our tests an imbalance of under 0.2 electron followed the gradient poorly. In a few test crystals an s electron was worth about +3.6 mm/s of shift, and a p electron −0.4."]}, "run_times": {"this_property": ["r²SCAN single point with electric field gradients, 2 runs (20 atoms): 25 s (252 k-points) and 49 s (550 k-points) on 16 vCPUs (Intel Xeon).", "r²SCAN single point (20 atoms, 252 k-points): 30 s on 16 vCPUs (Intel Xeon).", "Together these used 28 vCPU-minutes."]}}